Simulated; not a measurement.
{"formula": "SrZn3(CO3)4", "space_group": "R32", "property": "piezoelectric response", "method": {"name": "r²SCAN, from the Berry phases and stresses of strained cells, the Born charges and the vibrations at Γ, at 0 K", "program": "dft", "known_error": "In our tests of r²SCAN on three crystals like wurtzite, d₃₃ was 2 to 20% from the measured one, and a soft crystal's coefficients, or those whose electrons' and atoms' parts largely cancel, can be much further off."}, "notes": ["The remaining notes are on the crystal's structure and ground state.", "The gap in r²SCAN is typically 20 to 30% too narrow, by our tests."], "structure": {"cell": {"a": 9.602, "c": 7.932}, "sites": [["Sr", "3a", 0, 0, 0], ["Zn", "9d", 0.5419, 0, 0], ["C", "3b", 0, 0, 0.5], ["C", "9e", 0.4543, 0, 0.5], ["O", "9e", 0.5895, 0, 0.5], ["O", "9e", 0.8657, 0, 0.5], ["O", "18f", 0.0096, 0.2099, 0.1882]], "relaxed_in": "r²SCAN", "starting_structure": "a calculated one from the Alexandria database"}, "values": {"largest_longitudinal_e_C_per_m2": null, "largest_longitudinal_d_pC_per_N": null, "largest_shear_d_pC_per_N": null, "size_of_hydrostatic_d_pC_per_N": null, "largest_longitudinal_g_mV_m_per_N": null, "largest_thickness_coupling_k2_percent": null, "largest_shear_thickness_coupling_k2_percent": null, "largest_clamped_film_e31f_C_per_m2": null, "largest_harvesting_figure_GPa": null, "e_C_per_m2": null, "d_pC_per_N": null}, "ground_state": {"method": "r²SCAN", "program": "dft", "energy_above_hull_meV_per_atom": 29, "magnetic_order": "none"}, "notes_on_the_results": {"notes": ["No reliable coefficients were found. A vibration at Γ is imaginary, at 46i cm⁻¹, so in r²SCAN the crystal would distort, unless zero-point motion or heat holds it. The response to a strain is given only at a minimum. That vibration's kinetic energy is 53% O, 30% Sr and 15% Zn. Moving the atoms along the vibration at 46i cm⁻¹ would lower the space group to R3."]}, "run_times": {"this_property": ["r²SCAN DFPT Γ-point phonons, permittivity and Born charges with their ground state (20 atoms, 54 k-points, further k-points of its own for the field's response): 73 s on 16 vCPUs (Intel Xeon)."]}}